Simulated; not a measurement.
{"formula": "BaYAgSe3", "space_group": "P2_1/m", "property": "surface energy and band edges", "of": {"face": "(1 0 0)", "termination": "Ag, with Se at 0.14 Å beneath it as cut"}, "method": {"name": "r²SCAN+rVV10 on a slab, with HSE06 for the band edges that are marked so", "program": "dft", "known_error": "In our tests on ten faces, ionisation energies were on average 0.4 eV off in HSE06 and 0.8 in r²SCAN, and up to 1.1 and 1.7 too low (MgO), and seven faces' affinities 0.3 and 0.4 eV off on average, and up to 0.9 and 1.2; the surface energy is untested."}, "notes": ["The slab is bare and stoichiometric. A learned potential (PET-OMat) chose its cut and starting positions, from which r²SCAN+rVV10 relaxed it, with its middle held. A reconstruction may have been missed.", "The remaining notes are on the crystal's structure and ground state.", "r²SCAN+rVV10 puts Cu's and Ag's filled d levels too high, so such a compound's gap is typically 0.6 to 1.1 eV too narrow, and can close."], "structure": {"cell": {"a": 8.602, "b": 4.232, "c": 9.459, "beta": 105.95}, "sites": [["Ag", "2e", 0.0858, 0.25, 0.0883], ["Ba", "2e", 0.207, 0.25, 0.7493], ["Y", "2e", 0.6787, 0.25, 0.6587], ["Se", "2e", 0.1033, 0.25, 0.3721], ["Se", "2e", 0.5503, 0.25, 0.3448], ["Se", "2e", 0.7471, 0.25, 0.9718]], "relaxed_in": "r²SCAN+rVV10", "starting_structure": "a calculated one from the Alexandria database", "slab": {"atoms": 36, "thickness_A": 24.8, "surface_cell": {"a": 4.23, "b": 9.46, "gamma": 90.0}}}, "values": {"surface_energy_J_per_m2": 0.67, "ionisation_energy_eV": 4.95, "electron_affinity_eV": 3.74, "ionisation_energy_hse06_eV": 5.23, "electron_affinity_hse06_eV": 3.53, "gap_at_face_eV": 1.21, "tensile_surface_stress_averaged_over_directions_N_per_m": 0.6, "outer_atoms_move_out_from_slab_middle_A": {"Ag": -0.1}}, "ground_state": {"method": "r²SCAN+rVV10", "program": "dft", "energy_above_hull_meV_per_atom": 8, "magnetic_order": "none"}, "notes_on_the_results": {"notes": ["The cut breaks 10.0 Ba–Se (3.35 Å) and 5.0 Ag–Se (2.82 Å) bonds per nm², besides 5.0 Ag–Ag (2.84 Å) contacts, for the two new faces together.", "The remaining notes are on the crystal's structure and ground state.", "The crystal lies 8 meV per atom above another structure of this formula, a measured one (COD 1509225) in space group Cmcm."]}, "run_times": {"this_property": ["The learned potential PET-OMat, first guess at the structure, which DFT may not use (12 atoms): 12 s on 4 vCPUs (AMD EPYC).", "The learned potential PET-OMat, screening and relaxations of candidate slabs, 3 runs (at most 128 atoms): from 43 s (1 face) to 3.0 min (13 faces) on 16 vCPUs (AMD EPYC), summing to 4.7 min.", "r²SCAN+rVV10 relaxation in a fixed cell, 6 runs (8 k-points, cell with vacuum): from 24 s to 46 s (both of those: 24 atoms, 5 steps) on 16 vCPUs (Intel Xeon), summing to 3.8 min.", "r²SCAN+rVV10 single point, 6 runs (cell with vacuum): from 17 s (24 atoms, 15 k-points) to 37 s (24 atoms, 10 k-points) on 16 vCPUs (Intel Xeon), summing to 2.8 min.", "r²SCAN+rVV10 single point, 6 runs: from 18 s (12 atoms, 45 k-points) to 43 s (24 atoms, 6 k-points, cell with vacuum) on 4 vCPUs (Intel Xeon), summing to 2.8 min.", "r²SCAN+rVV10 single point with band energies, 3 runs (36 atoms, cell with vacuum): from 67 s (15 k-points, bands at 26 k-points) to 1.7 min (10 k-points, bands at 21 k-points) on 16 vCPUs (Intel Xeon), summing to 4.2 min.", "r²SCAN+rVV10 single point with band energies, 2 runs (12 atoms, bands at 1 k-point): 15 s (30 k-points) and 20 s (48 k-points) on 4 vCPUs (Intel Xeon).", "HSE06 single point with band energies (12 atoms, 48 k-points, bands at 1 k-point): 33 s on 16 vCPUs (Intel Xeon).", "HSE06 single point, 3 runs (24 atoms, 6 k-points, cell with vacuum): 53 s to 1.8 min each on 16 vCPUs (Intel Xeon), summing to 3.7 min.", "Together these used 5.5 vCPU-hours.", "These runs were for 3 cuts of its faces together."]}}